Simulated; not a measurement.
{"formula": "Sc5Zr4N10", "space_group": "C2/m", "property": "surface energy and work function", "of": {"face": "(0 0 1)", "terminations": ["ScN, with ScN at 0.99 Å and ScN at 2.05 Å beneath it as cut", "ScN, with ScN at 1.05 Å and N at 1.92 Å beneath it as cut"]}, "method": {"name": "r²SCAN on a slab", "program": "dft", "known_error": "In our r²SCAN tests, work functions were 0.2 eV too low on average and up to 0.7 (37 faces of 16 crystals), and five elements' mean surface energies within 21% of measurement; compounds' are untested."}, "notes": ["The surface stress is rough: in our test on one face of a metal, it went from 0.8 to 1.9 N/m with the mesh and the thickness.", "The cut breaks 39.6 Sc–Sc (3.15 to 3.22 Å), 26.4 Sc–N (2.24 to 2.29 Å) and 4.4 Sc–Zr (3.24 Å) bonds per nm², for the two new faces together.", "The slab's two sides differ, so its energy and stress are their means, and any pair of numbers is in the order of the terminations.", "The slab is bare and stoichiometric. A learned potential (PET-OMat) chose its cut and starting positions, from which r²SCAN relaxed it, with its middle held. A reconstruction may have been missed, and no other thickness was tried."], "values": {"mean_surface_energy_J_per_m2": 2.0, "work_function_eV": [2.61, 2.01], "mean_tensile_surface_stress_averaged_over_directions_N_per_m": 0.7, "outer_atoms_move_out_from_slab_middle_A": [{"Sc": -0.1, "N": -0.08}, {"N": -0.07, "Sc": -0.05}]}, "structure": {"cell": {"a": 10.162, "b": 4.477, "c": 10.151, "beta": 90.08}, "sites": [["Sc", "2a", 0, 0, 0], ["Sc", "4i", 0.302, 0, 0.0963], ["Sc", "4i", 0.3998, 0, 0.7992], ["Zr", "4i", 0.0931, 0, 0.6952], ["Zr", "4i", 0.1999, 0, 0.4029], ["N", "2b", 0, 0.5, 0], ["N", "2c", 0, 0, 0.5], ["N", "4i", 0.0995, 0, 0.2029], ["N", "4i", 0.199, 0, 0.9003], ["N", "4i", 0.2837, 0, 0.6041], ["N", "4i", 0.3939, 0, 0.2875]], "relaxed_in": "r²SCAN", "starting_structure": "a calculated one from the Materials Project", "slab": {"atoms": 38, "thickness_A": 20.3, "surface_cell": {"a": 4.48, "b": 5.55, "gamma": 113.8}}}, "ground_state": {"method": "r²SCAN", "program": "dft", "energy_above_hull_meV_per_atom": 45, "magnetic_order": "none"}, "notes_on_the_results": {"notes": ["Another cut of this face gives 1.83 J/m²."]}, "run_times": {"this_property": ["The learned potential PET-OMat, first guess at the structure, which DFT may not use (19 atoms): 8 s on 4 vCPUs (Intel Xeon).", "The learned potential PET-OMat, screening and relaxations of candidate slabs, 4 runs: from 38 s (at most 112 atoms, 1 face) to 2.9 min (at most 112 atoms, 16 faces) on 16 vCPUs, summing to 6.0 min.", "r²SCAN relaxation in a fixed cell (95 atoms, 16 k-points, cell with vacuum, 6 steps): 6 s on one H100 GPU.", "r²SCAN single point (95 atoms, 36 k-points, cell with vacuum): 6 s on one H100 GPU.", "r²SCAN single point (19 atoms, 1,044 k-points): 89 s on 16 vCPUs (AMD EPYC).", "r²SCAN single point (19 atoms, 975 k-points): 2.1 min on 4 vCPUs (AMD EPYC 9R45).", "r²SCAN relaxation in a fixed cell (57 atoms, 36 k-points, cell with vacuum, 7 steps): 7 s on one H100 GPU.", "r²SCAN relaxation in a fixed cell, 2 runs (cell with vacuum): 80 s (38 atoms, 81 k-points, 7 steps) and 6.2 min (76 atoms, 35 k-points, 6 steps) on 16 vCPUs.", "r²SCAN single point (57 atoms, 65 k-points, cell with vacuum): 5.2 min on 4 vCPUs (AMD EPYC 9R45).", "r²SCAN single point, 4 runs: from 53 s (19 atoms, 1,183 k-points) to 3.3 min (38 atoms, 490 k-points) on 16 vCPUs (Intel Xeon), summing to 9.3 min.", "Together these used 7.0 vCPU-hours and 19 s of an H100.", "These runs were for 4 cuts of its faces together."]}}